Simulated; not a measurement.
{"formula": "Fr2ZrW3O12", "space_group": "C2", "property": "point defect", "of": {"defect": "W vacancy", "site": ["W", "2b", 0, 0.4798, 0.5]}, "method": {"name": "HSE06 supercell at one k-point, with the atoms held where r²SCAN left them after a search in PBEsol, and corrected for its size", "program": "VASP 6.6.1, with our DFT code for the band gap and the permittivities, and pydefect 0.10.1 for the correction", "known_error": "This sort of defect wasn't checked systematically, but donors' levels deeper than 0.1 eV were 0.3 eV from measured ones on average, and anion vacancies' 0.5 eV."}, "notes": ["Each charge's spin was chosen at a k-point that splits degenerate levels, and in PBEsol unless another came close there, so a higher one may be the true one. Only the nearest neighbours are listed, so longer bonds may be left out.", "In such a compound of W, HSE06's gap may be too wide as well as too narrow, and the levels' depths err with it.", "The remaining notes are on the crystal's structure and ground state.", "Nearly all the compounds of Fr from which the hull is built are copies of like elements' compounds, so a missing competing phase is likelier than usual.", "In a wide-gap oxide of Ti, V, Nb, Ta, Mo or W, the gap in r²SCAN is typically 0 to 15% below the measured edge of absorption, by our tests."], "caution": "Some of these results are doubtful; see the notes after them.", "structure": {"cell": {"a": 12.809, "b": 7.478, "c": 7.409, "beta": 124.93}, "sites": [["Fr", "4c", 0.1274, 0, 0.3775], ["Zr", "2a", 0, 0.5262, 0], ["W", "2b", 0, 0.4798, 0.5], ["W", "4c", 0.247, 0.735, 0.9796], ["O", "4c", 0.0617, 0.5257, 0.3288], ["O", "4c", 0.1214, 0.3238, 0.689], ["O", "4c", 0.1275, 0.6922, 0.6924], ["O", "4c", 0.1316, 0.3288, 0.0577], ["O", "4c", 0.1354, 0.718, 0.0659], ["O", "4c", 0.1901, 0.0125, 0.9399]], "relaxed_in": "r²SCAN", "starting_structure": "a guess, made by putting other elements into another crystal's structure, with its cell estimated from like compounds, by learned potentials and a fit to DFT's volumes"}, "values": {"host_band_gap_eV": 4.39, "stable_charges": [2, 1, 0, -1, -4, -6], "further_charges_may_be_stable": true, "transition_levels": [{"charges": "+2/+1", "above_valence_band_eV": 0.56, "below_conduction_band_eV": 3.83}, {"charges": "+1/0", "above_valence_band_eV": 1.95, "below_conduction_band_eV": 2.43}, {"charges": "0/-1", "above_valence_band_eV": 2.2, "below_conduction_band_eV": 2.19}, {"charges": "-1/-4", "above_valence_band_eV": 2.52, "below_conduction_band_eV": 1.87}, {"charges": "-4/-6", "above_valence_band_eV": 2.74, "below_conduction_band_eV": 1.64}]}, "ground_state": {"method": "r²SCAN", "program": "our DFT code", "energy_above_hull_meV_per_atom": 0, "magnetic_order": "none"}, "notes_on_the_results": {"notes": ["Charges from +2 to −6 were calculated, in a supercell of 72 atoms whose images lie 10.5 Å apart. There, at one mean-value k-point, away from Γ, VASP relaxed 81 defect structures with PBEsol, and then, with r²SCAN, the best at each charge that the defect held. A relaxation stops, often at its first step in the second functional, once it is predicted to gain under 4 meV more in the first or 8 meV in the second, and that gain is counted. One that runs out of steps may have up to 50 meV left. The size correction (after Kumagai and Oba) uses a static permittivity of 19 to 26 by axis. Of two sites it is on the one that is lowest at a charge of −6, by 0.32 eV in PBEsol. Its other charges were started only there, and on another site its levels may differ.", "VASP then ran HSE06 on nine of the defect's structures and on the perfect cell, with the atoms held. Those are the states that were stable in r²SCAN or might become so, and the hybrid hasn't tested any other charge. The valence-band top is the perfect cell's highest level, moved by r²SCAN's step from its k-point to the true top, and the gap of 4.4 eV is HSE06's by our DFT code. These values leave out spin–orbit coupling, which narrows the ground state's gap by 0.05 eV.", "As the Fermi level rises through the gap, the defect's charge goes from +2 to +1, then 0, then −1, then −4, then −6. (+2/+1) lies 0.56 eV above the valence-band top and 3.83 eV below the conduction-band bottom. (+1/0) lies 1.95 eV above the valence-band top and 2.43 eV below the conduction-band bottom. (0/−1) lies 2.20 eV above the valence-band top and 2.19 eV below the conduction-band bottom. (−1/−4) lies 2.52 eV above the valence-band top and 1.87 eV below the conduction-band bottom. It takes more than one electron at once (negative U), and there the charge −2 lies 0.32 eV higher and −3 lies 0.09 eV higher. (−4/−6) lies 2.74 eV above the valence-band top and 1.64 eV below the conduction-band bottom. It takes more than one electron at once (negative U), and there the charge −5 lies 0.23 eV higher.", "Counting from the valence-band top, the study from r²SCAN's energies, in the same gap, has (+2/+1) at 1.14 eV; (+1/−1) at 2.09 eV; (−1/−4) at 2.46 eV; (−4/−6) at 2.64 eV.", "At a charge of −6, its 6 nearest O (at first 1.80 to 2.13 Å away) move by 0.2 to 0.6 Å outwards. At a charge of −4, one O atom nearby moves 1.7 Å away from the site, and then has 1 O at 1.50 Å. At a charge of −1, with one unpaired electron and 79% of the atoms' spin on two O, one O atom nearby moves 2.7 Å, into the empty site, and then has 2 O at 1.36 Å. At a charge of 0, with two unpaired electrons and 93% of the atoms' spin on four O, one O atom nearby moves 1.1 Å, and then has 1 O at 1.33 Å, while 3 other O atoms move 0.7 to 1.1 Å, and 4 atoms have between them formed 2 O–O bonds of 1.33 Å. At a charge of +1, with three unpaired electrons and 96% of the atoms' spin on four O, one O atom nearby moves 1.8 Å, and then has 1 O at 1.29 Å, while one other O atom moves 1.4 Å, and 4 atoms have between them formed 2 O–O bonds of 1.28 Å.", "At a charge of +2, HSE06 leaves a force of 1.7 eV/Å, net of any in the perfect cell, on an atom, so that state might gain up to some tenths of an eV by relaxing.", "At a charge of −4 or above, the vacancy's holes can bond the anions around it in many ways. So further starting structures brought those anions together, or moved one towards the empty site. The most promising new structures, if any, were also relaxed in r²SCAN, and count where it finds them clearly lower. A still lower one isn't ruled out. At a charge of −6 the correction for the cell's size is 1.8 eV. It takes the charge as a point, and hasn't been tested here at so high a charge, so what rests on that state is less sure than usual.", "The study in r²SCAN has these doubts, which the hybrid hasn't tested. With the Fermi level at the valence-band top, Zr on W's site and a distant vacancy of Zr together cost 2.7 eV less, so there this vacancy may turn into such a pair.", "In r²SCAN another spin lay about as low at a charge of +1. The hybrid wasn't run with that spin, so such a charge may be more stable than it seems here."]}, "run_times": {"this_property": ["Our DFT code, r²SCAN single point (18 atoms, 3×3×3 k-mesh): 34 s on 4 vCPUs (Intel Xeon).", "Our DFT code, HSE06 single point with band energies (18 atoms, 16 k-points, bands at 2 k-points): 1.7 min on 16 vCPUs (Intel Xeon).", "Our DFT code, r²SCAN single point with band energies (18 atoms, 4×4×4 k-mesh, bands at 4 k-points): 93 s on 4 vCPUs (Intel Xeon).", "Our DFT code, r²SCAN DFPT Γ-point phonons, permittivity and Born charges with their ground state (18 atoms, 3×3×3 k-mesh, 4×4×4 k-mesh for the field's response in a reduced basis): 8.2 min on 16 vCPUs (AMD EPYC).", "pydefect, finite-size charge corrections, 93 runs: 2 to 3 s each on 4 vCPUs, summing to 3.5 min.", "Its runs, timed or not, include those on the perfect crystal, and the semilocal search for the defect's structures."]}}